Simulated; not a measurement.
{"formula": "Sr2PtGeN", "space_group": "P2_1/m", "property": "band gap", "method": {"name": "HSE06, without phonons or spin–orbit coupling, but for the values that name the coupling", "program": "dft", "known_error": "In our tests HSE06 closed several narrow gaps, of up to 0.3 eV, and an optical one of 0.75 eV. A zero can also be false where the real crystal has a lower symmetry."}, "notes": ["The calculation keeps the crystal's symmetry, so it could miss a gap that needs orbitals or charges to order, or atoms to pair."], "values": {"band_gap_eV": 0.0, "band_gap_with_spin_orbit_eV": 0.0}, "structure": {"cell": {"a": 6.662, "b": 4.129, "c": 9.027, "beta": 111.56}, "sites": [["Sr", "2e", 0.1775, 0.25, 0.373], ["Sr", "2e", 0.2164, 0.25, 0.9716], ["Pt", "2e", 0.6691, 0.25, 0.2913], ["Ge", "2e", 0.5157, 0.25, 0.7288], ["N", "2e", 0.8113, 0.25, 0.8341]], "relaxed_in": "r²SCAN", "starting_structure": "a calculated one from the Alexandria database"}, "ground_state": {"method": "r²SCAN", "program": "dft", "energy_above_hull_meV_per_atom": 86, "band_gap_eV": 0.0, "band_gap_with_spin_orbit_eV": 0.0, "magnetic_order": "none"}, "notes_on_the_results": {"notes": ["When HSE06 is made self-consistent with spin–orbit coupling, there is still no gap."]}, "run_times": {"this_property": ["HSE06 single point with band energies (10 atoms, 60 k-points, bands at 8 k-points): 25 s on 16 vCPUs (AMD EPYC).", "HSE06 single point (10 atoms, 60 k-points): 18 s on 16 vCPUs (AMD EPYC).", "r²SCAN+SOC single point with band energies (10 atoms, 120 k-points, with a search for the band edges over many further k-points): 21 s on 16 vCPUs (AMD EPYC).", "HSE06+SOC single point with band energies (10 atoms, 60 k-points, bands at 2 k-points): 96 s on 32 vCPUs (AMD EPYC).", "Together these used 68 vCPU-minutes."]}}